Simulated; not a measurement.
{"material": "amorphous Zr₇₀Y₂₁Hf₉ oxide", "nominal_atomic_percent": {"Hf": 3.11, "O": 65.46, "Y": 7.25, "Zr": 24.18}, "how_its_cells_were_made": "The learned potential PET-MAD-S 1.6 cooled 6 melts of about 100 atoms (starting temperature 3700 to 4200 K) at 82 to 260 K/ps, with its pressure corrected to DFT's, to 45% of their starting temperature, and then to 300 K in a few ps. VASP, in r²SCAN+rVV10 without spin, then relaxed each glass's atoms and volume at 0 K. Springs kept the hot anions from pairing. So fast a quench leaves more disorder than a real glass has, and the composition may really crystallise or unmix.", "cell": "Number 4 of 6. One cell's values scatter about the glass's.", "atoms_in_the_cell": {"Hf": 3, "O": 68, "Y": 8, "Zr": 25}, "structure": {"method": "A learned potential's quench, last relaxed in r²SCAN+rVV10 by our DFT code.", "cubic_cell_side_angstrom": 10.984, "positions_angstrom": {"Hf": [[8.27, 6.88, 10.76], [0.05, 5.03, 10.36], [0.75, 3.14, 7.38]], "O": [[2.63, 4.63, 7.9], [5.15, 5.72, 6.66], [10.73, 5.74, 3.42], [1.41, 0.77, 10.72], [8.37, 6.85, 6.9], [4.37, 7.34, 10.5], [0.13, 4.81, 8.29], [10.68, 10.52, 9.37], [10.84, 10.69, 4.63], [2.63, 0.82, 4.33], [1.35, 9.23, 1.87], [1.76, 3.48, 5.6], [0.09, 7.28, 6.72], [7.11, 5.94, 9.45], [2.09, 3.98, 10.82], [1.92, 6.39, 1.86], [4.61, 4.83, 10.03], [7.22, 8.33, 0.77], [3.29, 1.17, 1.74], [8.06, 5.42, 4.04], [6.09, 8.15, 8.25], [3.61, 7.59, 7.77], [4.16, 9.63, 1.63], [8.15, 0.7, 9.11], [4.59, 2.14, 10.57], [9.74, 2.93, 3.73], [7.66, 3.83, 7.21], [0.03, 8.46, 10.85], [6.88, 3.12, 4.13], [3.01, 10.31, 6.99], [9.67, 9.14, 1.88], [7.23, 5.44, 1.33], [8.14, 0.29, 3.62], [3.37, 10.35, 9.72], [9.82, 6.61, 9.37], [8.43, 8.69, 9.62], [10.33, 2.25, 8.8], [7.88, 2.83, 1.31], [4.17, 4.46, 4.17], [3.0, 9.21, 4.46], [1.62, 6.36, 9.82], [9.15, 4.36, 9.96], [9.8, 4.81, 6.06], [1.99, 3.17, 2.89], [10.68, 3.33, 0.7], [5.54, 6.95, 3.66], [5.37, 3.13, 2.1], [5.42, 9.29, 5.9], [9.2, 0.46, 0.48], [10.87, 8.11, 4.08], [4.66, 5.56, 1.6], [0.64, 0.77, 2.22], [8.32, 8.33, 4.72], [8.04, 1.32, 6.39], [5.21, 0.72, 3.67], [7.03, 2.92, 9.89], [2.14, 2.02, 8.37], [9.49, 9.63, 7.16], [5.85, 10.29, 9.85], [0.66, 0.36, 7.01], [1.32, 8.82, 8.19], [6.43, 0.34, 1.1], [5.33, 0.29, 7.39], [4.34, 2.24, 5.55], [4.81, 3.26, 7.85], [10.33, 2.28, 6.2], [2.5, 6.2, 5.69], [9.98, 6.16, 0.89]], "Y": [[9.22, 4.44, 2.27], [1.8, 5.15, 3.86], [0.54, 1.77, 4.35], [7.49, 8.82, 6.7], [4.31, 7.5, 5.39], [5.34, 7.79, 1.58], [1.05, 9.37, 5.89], [6.58, 1.97, 7.94]], "Zr": [[4.58, 9.56, 8.26], [1.45, 2.26, 1.1], [3.86, 4.13, 6.27], [6.11, 3.92, 0.35], [9.64, 0.68, 7.53], [4.33, 0.1, 5.57], [9.37, 9.73, 3.74], [5.27, 6.39, 8.63], [4.55, 0.19, 0.26], [3.15, 5.92, 0.24], [8.91, 5.21, 7.94], [6.96, 1.52, 2.74], [8.56, 3.2, 5.4], [2.65, 10.37, 2.8], [1.77, 6.6, 7.71], [1.65, 10.93, 8.72], [3.47, 3.2, 9.32], [0.17, 7.55, 2.03], [10.96, 10.37, 0.56], [8.93, 2.32, 10.41], [9.55, 6.63, 5.06], [7.65, 10.21, 10.71], [3.93, 2.39, 3.5], [10.37, 8.51, 8.78], [6.06, 5.05, 3.3]]}}, "density": {"method": "The volume that VASP's r²SCAN+rVV10 gave after the learned potential's quench.", "known_error": "It was 4% from the measured density (root mean square) in 45 oxide glasses and dense films.", "g_per_cm3": 5.78}, "thermal_conductivity": {"method": "Calculated by the harmonic theory of Allen and Feldman, in r²SCAN+rVV10 without spin, by our plane-wave PAW DFT code. That relaxed the cell's atoms again at its volume, to 0.003 eV/Å, and found its force constants by perturbation theory, at 500 eV and Γ. They were interpolated to 4×4×4 wavevectors, with the long-ranged forces of the Born charges. A mode's diffusivity sums its couplings to the others by the heat flux, and we gave that sum's delta function a Gaussian's standard deviation of 1.1 meV, which is four spacings of the lower half of the modes. The modes have Bose–Einstein statistics, and the structure is frozen at every temperature. Anharmonicity, the long free paths of sound waves, any electrons' heat and a film's interfaces are left out.", "known_error": "It usually reads low, and it failed its check on films. For about 55 bulk oxide glasses at room temperature, it gave a median 0.8 of the measured value, and 0.65 to 1.1 for eight in ten. About a quarter of those were measured as diffusivities, which we multiplied by our own heat capacities. For 19 oxide and nitride films the median was 0.8 too, but that range was 0.5 to 1.6, and it predicted the changes between one laboratory's films no better than assuming none. In–Zn and In–Ga–Zn oxides read 0.45 to 0.75, and no oxide of Hf or Zr could be checked. Other temperatures are nearly unchecked, and the cold values can be much lower still, as Si₃N₄'s was at 100 K.", "cautions": ["Some of these results are doubtful; see the notes after them."], "at_300_k_w_per_m_k": 1.01, "along_x_y_and_z_at_300_k_w_per_m_k": [0.939, 1.01, 1.07], "by_temperature_w_per_m_k": {"100 K": 0.495, "150 K": 0.699, "200 K": 0.841, "250 K": 0.938, "300 K": 1.01, "400 K": 1.09, "500 K": 1.13, "600 K": 1.16}, "notes_on_the_results": {"cautions": ["In this cell, the Bragg reflections are near or over our limit for a glass, so there may be some crystalline order."]}}, "dielectric_response": {"method": "Perturbation theory in r²SCAN+rVV10 by our DFT code, on a shifted 2×2×2 mesh, with the ions' part from the harmonic modes at Γ. One soft mode can dominate that part in a cell.", "known_error": "These weren't themselves checked against measurements. In 356 oxide cells both constants were a median 2% above those of a method in VASP, whose static constant erred by about 25% against measured oxides. That one was 1.6 to 1.8 times too high for five of nine films with much La or Zr, and only 0.4 to 0.6 of the four highest measured constants, those of Nb₂O₅, SrTa₂O₆, LaLuO₃ and a bismuth borate.", "electronic_dielectric_constant": 4.52, "static_dielectric_constant": 24.8, "mean_born_charges_e": {"Hf": 4.87, "O": -2.55, "Y": 3.96, "Zr": 5.08}}, "notes_on_the_results": {"remarks": ["3 of the 6 melts showed Bragg peaks at first, and ended amorphous only when cooled again, faster."]}, "run_times": ["r²SCAN+rVV10 relaxation, perturbation theory with a field and Allen–Feldman sums in our DFT code (104 atoms): 624 s on 16 vCPUs (AMD EPYC)."]}